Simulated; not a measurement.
{"formula": "Rb3TiCl4F2", "space_group": "I4/mmm", "property": "magnetic ground state among collinear orders", "method": {"name": "r²SCAN+U+rVV10 (U = 1.4 eV on Ti)", "program": "dft", "known_error": "On oxides and halides with a U in our tests, it told rightly whether a magnet has a net moment or is an antiferromagnet in 158 of 184, missed measured ordered moments by 0.3 μB on average, and gave an order to 10 of 11 that really have none. Its competing phases and elements may have used any of our builds. Put on one zero, their energies agreed within 0.13 meV per atom in nine of ten, but about one magnetic run in fifty ended in another state."}, "notes": ["The moments are spins alone, and a site's is that within a sphere whose radius is about 0.4 of its atom's shortest bond.", "In our tests on five chlorides and bromides, the gap in r²SCAN with a U was up to 1.5 eV too narrow. We have tested no fluoride, whose gap may be several eV too narrow.", "A U can give moments to a compound with one d electron that really has none, as it does the metal SrVO₃, and VO₂, whose ions really pair."], "caution": "Some of these results are doubtful; see the notes after them.", "structure": {"cell": {"a": 7.837, "c": 8.944}, "sites": [["Rb", "2a", 0, 0, 0], ["Rb", "4d", 0, 0.5, 0.25], ["Ti", "2b", 0, 0, 0.5], ["Cl", "8h", 0.2756, 0.2756, 0], ["F", "4e", 0, 0, 0.2917]], "relaxed_in": "r²SCAN+U+rVV10 (U = 1.4 eV on Ti)", "starting_structure": "a calculated one, made by putting other elements into a structure from the Materials Project or the Crystallography Open Database and relaxing it with the learned potential PET-OMat"}, "values": {"magnetic_order": "antiferromagnetic", "kind_of_order_is_decided_in_this_method": false, "net_moment_μB_per_formula_unit": 0.0, "site_moments_μB": {"Ti": [0.65, -0.65]}, "list_of_orders": [{"order": "the ground state's order (spins opposed in half of the Ti–Ti pairs at 7.12 Å)", "energy_meV_per_magnetic_atom": -0.4}, {"order": "parallel spins", "energy_meV_per_magnetic_atom": 0}, {"order": "spins opposed in all of the Ti–Ti pairs at 7.12 Å", "energy_meV_per_magnetic_atom": 0.0}, {"order": "no moments", "energy_meV_per_magnetic_atom": 945}]}, "ground_state": {"method": "r²SCAN+U+rVV10", "program": "dft", "energy_above_hull_meV_per_atom": 20}, "notes_on_the_results": {"notes": ["By their coarse meshes of k-points, the list's energies can be several meV off.", "The magnetic order is undecided, since the lowest states are too close to rank with confidence. One of them has a net moment of 1.0 μB per formula unit, and the values are for another. Spins are opposed in half of the Ti–Ti pairs at 7.12 Å and in all at 7.84 Å. The spins form alternating (110) layers, 5.5 Å apart. With its spins parallel, the net moment is 1.00 μB per formula unit, which counts the spin outside the spheres too. The spins lie 7.1 Å or more apart and hardly couple, so they would be paramagnetic at all but the lowest temperatures.", "This is the lowest state found from four collinear starts. The list's distances and energies, per Ti, are from rougher runs with fewer k-points, on the structure relaxed from parallel spins. With the full k-points, and relaxed only where that promised a gain, this state lies 0.4 meV per Ti below parallel spins. Relaxing this order promised next to no gain, so its structure is the one to which the parallel start relaxed. The gap depends on the order: in r²SCAN+U+rVV10 and on the same k-points, another state, with a net moment of 1.0 μB per formula unit, has a gap that is 0.06 eV narrower. In the list, the state at +945 is a metal.", "The electrons with a U may settle in several states, and this is the lowest that a search found in this cell."]}}